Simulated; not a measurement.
{"formula": "Fe2Ni", "space_group": "P-3m1", "property": "magnetocrystalline anisotropy and orbital moments", "method": {"name": "r²SCAN with spin–orbit coupling, in the projected form, by second variation, summed by tetrahedra", "program": "dft", "known_error": "On 20 ferromagnetic metals in our tests, given their measured structures and orders, it had the measured easy direction for 16 and the anisotropy constant within a factor of two for 10, but another order can reverse its sign. r²SCAN has no unique form for spins that can tilt. On 60 random magnets with small cells, in the DFT code but with smearing, older PAW data and coarser k-meshes, the spin–orbit part in its multicollinear form, which we trust less, differed from the projected form's by a median of 21%, and had the other sign for 6. In the projected form, second variation came within 10% of self-consistent runs for 56 of the 58 of those that had both."}, "notes": ["The anisotropy is for 0 K, and includes the dipolar energy. We haven't tested the orbital moments against measurements.", "The remaining notes are on the crystal's structure and ground state.", "r²SCAN puts the magnetic metals Cr, Fe and Co too low in energy beside many of their compounds, so one that has been made can seem unstable, most of all where that element is among its competing phases.", "r²SCAN can give a metal moments that are too large, or that the real one lacks, and can choose the wrong order."], "values": {"anisotropy_constant_MJ_per_m3": -1.43, "anisotropy_energy_meV_per_magnetic_atom": -0.1, "easy_plane_at_right_angles_to": "c", "direction_is_clear_of_the_k_point_error": true, "field_that_turns_it_out_of_the_plane_T": 1.7, "spin_magnetisation_T": 2.15, "orbital_moments_μB": {"spins along c": {"Fe": 0.052, "Ni": 0.05}, "spins along a": {"Fe": 0.054, "Ni": 0.053}}}, "structure": {"cell": {"a": 2.538, "c": 6.198}, "sites": [["Fe", "2d", "1/3", "2/3", 0.3278], ["Ni", "1a", 0, 0, 0]], "relaxed_in": "r²SCAN", "starting_structure": "a calculated one from the Materials Project"}, "ground_state": {"method": "r²SCAN", "program": "dft", "energy_above_hull_meV_per_atom": 103, "magnetic_order": "ferromagnetic"}, "notes_on_the_results": {"notes": ["Spin–orbit coupling is added to the collinear state by second variation. In r²SCAN the spin moments within atomic spheres are Fe 2.93, Ni 0.82 μB. The magnetic atoms are taken to be those of Fe and Ni.", "The spins lie in the plane at right angles to c. Along c they cost 0.103 meV per magnetic atom more, so K = −1.43 MJ/m³, to within about 0.03 from the k-points and how they are summed.", "In meV per magnetic atom, the energy along a less that along c is made of −0.078 from spin–orbit coupling in second variation with smearing, −0.001 from removing the smearing and −0.024 from the dipolar fields between the atoms (without a sample's shape). Half the change in each element's spin–orbit energy is Fe −0.030, Ni −0.045. That splits what two elements cause together equally between them, and would add up to the first part if second order were exact.", "Orbital moments are means over a site's atoms, projected on orthogonalised (Löwdin) atomic orbitals, in second variation, and positive where parallel to the atom's spin.", "As a magnet it has no easy axis, and so no magnetic hardness.", "The dipolar part is summed over the spin density of the run without spin–orbit coupling. It leaves out each atom's field on itself, taking an atom to be all the points that lie nearest to it.", "In its projected form, r²SCAN sees the spin density only along the direction that is being tested, so a tilt of the spins away from that direction has no exchange field.", "The finest k-mesh has 9,000 points. The directions' energies are summed on it by tetrahedra, which have no smearing but converge more slowly with the k-mesh. The density, the spin and orbital moments and the elements' shares have a Gaussian smearing of 0.1 eV. The PAW data and the cutoff, of 561 eV, are the defaults of the DFT code.", "The remaining notes are on the crystal's structure and ground state.", "Another structure of this formula, one from Alexandria in space group Cmcm, lies 65 meV per atom below the crystal."]}, "run_times": {"this_property": ["r²SCAN single point (3 atoms, 1,125 k-points, spin-polarised): 14 s on 4 vCPUs (Intel Xeon).", "NumPy and SciPy, dipolar sum over the spin density: 1 s on 4 vCPUs (Intel Xeon).", "r²SCAN single point with force-theorem magnetic anisotropy, continued from the converged state (3 atoms, 1,125 k-points, 9,000-point k-mesh for the non-self-consistent bands, spin-polarised): 88 s on 4 vCPUs (Intel Xeon).", "Together these used 6.9 vCPU-minutes."]}}